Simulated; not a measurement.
{"formula": "CsBa2YBr8", "space_group": "P2/m", "property": "band gap", "method": {"name": "HSE06, without phonons or spin–orbit coupling, but for the values that name the coupling", "program": "dft"}, "notes": ["HSE06's band edges were sought on its k-mesh, at points where the ground state's bands lie at or near their edges, and where its own levels pointed to a narrower gap. So a place that symmetry doesn't fix is usually taken from those bands, and is only rough.", "Coordinates of k are in the reciprocal axes of the conventional cell."], "caution": "The crystal's structure or ground state is in some doubt; see the notes after the results.", "values": {"band_gap_eV": 4.82, "gap_type": "indirect", "valence_top_at": "zone-boundary point k = (0, 0.5, 0)", "conduction_bottom_at": "zone-boundary point k = (0.5, 0, −0.5)", "least_direct_gap_eV": 5.08, "least_direct_gap_at": "near k = (0.05, 0.47, −0.43)", "band_gap_with_spin_orbit_eV": 4.77}, "structure": {"cell": {"a": 7.554, "b": 10.32, "c": 6.026, "beta": 106.23}, "sites": [["Cs", "1a", 0, 0, 0], ["Ba", "2l", 0.5, 0.2501, 0.5], ["Y", "1b", 0, 0.5, 0], ["Br", "2m", 0.2779, 0, 0.5846], ["Br", "2n", 0.2238, 0.5, 0.456], ["Br", "4o", 0.2415, 0.2982, 0.9562]], "relaxed_in": "r²SCAN+rVV10", "starting_structure": "a calculated one from the Alexandria database"}, "ground_state": {"method": "r²SCAN+rVV10", "program": "dft", "energy_above_hull_meV_per_atom": 93, "band_gap_eV": 4.04, "magnetic_order": "none"}, "notes_on_the_results": {"notes": ["The gap with spin–orbit coupling is HSE06's, less the 0.05 eV that the coupling takes from the gap in r²SCAN on this structure.", "The remaining notes are on the crystal's structure and ground state.", "The crystal's relaxation moved far from the starting structure."], "on_the_method": {"known_error": "In our tests on ten ionic halides to which it gave 4 to 6 eV, HSE06 was 1.1 to 2.6 eV narrower than the measured band gap."}}, "run_times": {"this_property": ["HSE06 single point with band energies (12 atoms, 12 k-points, bands at 7 k-points): 20 s on 16 vCPUs (Intel Xeon).", "r²SCAN single point, 2 runs (12 atoms): 17 s (24 k-points) and 19 s (80 k-points) on 4 vCPUs (Intel Xeon).", "r²SCAN single point with band energies, 2 runs (12 atoms, 24 k-points): 4 s (bands at 40 k-points) and 37 s (bands at 79 k-points) on 16 vCPUs.", "r²SCAN single point with band energies (12 atoms, 24 k-points, bands at 15 k-points): 13 s on 4 vCPUs (Intel Xeon).", "r²SCAN+SOC single point with band energies (12 atoms, 24 k-points, with a search for the band edges over many further k-points): 7 s on 16 vCPUs (AMD EPYC).", "Together these used 21 vCPU-minutes.", "Of these, the runs added for a study of the band edges with spin–orbit coupling (methods run: r²SCAN, r²SCAN+SOC) used 16 vCPU-minutes.", "A calculation may also rest on runs that weren't added for it."]}}